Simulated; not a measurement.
{"formula": "BaSrMgSi2O7", "space_group": "P2_1", "property": "point defect", "of": {"defect": "La on Sr's site"}, "method": {"name": "r²SCAN supercell at one k-point, searched from several starting structures in PBEsol, corrected for its size, and set against HSE06's band edges", "program": "VASP 6.6.1, with our DFT code for the band edges and the permittivity, and pydefect 0.10.1 for the correction"}, "notes": ["Charges from +1 to −1 were calculated, in a supercell of 48 atoms whose images lie 9.6 Å apart. There, at one mean-value k-point, away from Γ, VASP relaxed eleven defect structures with PBEsol, and then, with r²SCAN, the best at each charge that the defect held. A relaxation stops, often at its first step in the second functional, once it is predicted to gain under 4 meV more in the first or 8 meV in the second, and that gain is counted. One that runs out of steps may have up to 50 meV left. The size correction (after Kumagai and Oba) uses a static permittivity of 7.1 to 8.4 by axis.", "The remaining notes are on the crystal's structure and ground state.", "The gap in r²SCAN is typically 20 to 30% too narrow, by our tests."], "caution": "Some of these results are doubtful; see the notes after them.", "values": {"host_band_gap_eV": 6.3, "stable_charges": [1, 0], "further_charges_may_be_stable": true, "transition_levels": [{"charges": "+1/0", "above_valence_band_eV": null, "below_conduction_band_eV": null}], "formation_energy_with_fermi_level_at_valence_band_top_eV": {"+1": -4.21, "0": null}, "formation_energy_with_fermi_level_in_mid_gap_eV": -1.06, "growth_for_these_energies": {"favours_the_defect": "most", "chemical_potentials_from_elements_at_0_K_eV": {"La": -2.68, "Sr": -2.18}, "in_equilibrium_with": ["elemental Si", "solid Ba₂MgSi₂O₇ from the Materials Project", "solid Sr₂MgSi₂O₇ from the Materials Project", "solid Mg₂SiO₄ from the Materials Project", "solid SrLa₄Si₃O₁₃ from the Materials Project", "solid BaSr₂MgSi₂O₈ from the Materials Project"]}, "unpaired_electrons": {"+1": 0, "0": 1}}, "structure": {"cell": {"a": 5.275, "b": 8.122, "c": 8.126, "beta": 90.91}, "sites": [["Ba", "2a", 0.0131, 0, 0.0881], ["Sr", "2a", 0.0042, 0.6662, 0.4162], ["Mg", "2a", 0.4979, 0.8335, 0.747], ["Si", "2a", 0.4446, 0.4708, 0.6016], ["Si", "2a", 0.4562, 0.1952, 0.8767], ["O", "2a", 0.2397, 0.6911, 0.1273], ["O", "2a", 0.2513, 0.9727, 0.4045], ["O", "2a", 0.2953, 0.4111, 0.4347], ["O", "2a", 0.3109, 0.0274, 0.8189], ["O", "2a", 0.3122, 0.642, 0.6613], ["O", "2a", 0.3357, 0.2551, 0.0503], ["O", "2a", 0.3492, 0.3333, 0.7404]], "relaxed_in": "r²SCAN", "starting_structure": "a calculated one from the Materials Project"}, "ground_state": {"method": "r²SCAN", "program": "our DFT code", "energy_above_hull_meV_per_atom": 1, "magnetic_order": "none"}, "notes_on_the_results": {"notes": ["Aligned by the mean electrostatic potential, HSE06's valence-band top lies 0.81 eV below r²SCAN's, and its conduction-band bottom 0.27 eV above r²SCAN's, whose gap is 5.22 eV with the supercell's settings. Unless it is said below, a deep level stays put while those edges move, so its depth changes by that edge's shift.", "It isn't known whether the defect can turn negative.", "At a charge of +1, it has 8 O at 2.45 to 2.72 Å, where Sr had 8 O at 2.54 to 2.83 Å. At a charge of 0 the defect has the localised electron. 99% of its orbital is on one La. The La's 8 bonds to O, of 2.45 to 2.72 Å, lengthen by between 0.09 and 0.21 Å.", "These energies put the crystal 1 meV per atom above its competing phases of other formulas, which is within the functional's error, so it is taken as level with them, which narrows the chemical potentials' range or fixes them.", "The following capture's numbers are only for information, and aren't settled, since the energy of one of its two charges isn't. At a charge of 0 the defect can capture a hole from the valence-band top, which frees 4.84 eV. The atoms then move, by 2.5 amu^½ Å in mass-weighted distance, and give 1.22 eV to phonons, so the emission peaks at 3.62 eV. Of that relaxation, 0.50 eV is the correction for the cell's size, mostly for the ions' polarisation beyond it. The motion and its forces are only those within the cell. By the forces that set off that motion, the phonons' mean energy is 57 meV, and so the Huang–Rhys factor is 21. That makes the band 0.62 eV wide at half its height in the cold, and 0.69 eV at 300 K. The two states' parabolas cross 2.7 eV up, which is the classical barrier to capture without light. Any error in HSE06's gap passes into these energies.", "Where La has a partly filled d or f shell, its levels are less sure, since r²SCAN misplaces such a shell. At a charge of −1 the extra electrons spread widely from each of the search's usual starting structures that settled in PBEsol, whose conduction band lies too low. So four distorted starting structures were relaxed again at a k-point where that band lies 0.82 eV higher. The lowest structure that kept those electrons localised was relaxed in r²SCAN at the usual k-point, and kept them there too.", "At a charge of 0 the electron settles on La, whose empty 4f levels r²SCAN puts too low, so that charge's energy and levels aren't settled.", "These numbers aren't settled, and are only for information. With the Fermi level at the valence-band top, the formation energy came out at 0.63 eV at a charge of 0. A localised carrier's energy is from an orbital of the distorted cell without it, and moves with its band edge from r²SCAN to HSE06. Counted from the valence-band top, the runs put the level (+1/0) at 4.84 eV.", "With the Fermi level at the valence-band top, the formation energy is 8.17 eV at a charge of −1. By these runs that charge is never stable, and in a larger cell the defect may not keep it.", "O₂ is taken as no richer than at 1000 K and 1 bar, and all else is at 0 K. With the Fermi level less than 4.21 eV above the valence-band top its energy is below zero, so it would form until it had pushed the Fermi level back.", "Only the nearest neighbours are listed, so longer bonds may be left out. HSE06 often makes so wide a gap too narrow, by a few tenths of an eV or, in the widest, by over 2 eV, so levels may lie further from one edge or both than is given, and one just inside the true gap may be missed. The edges' error also passes into the formation energies of charged states, and of those with a shallow or localised carrier."], "on_the_method": {"known_error": "Twenty donors' levels were 0.15 eV from measured ones on average, but the seven deeper than 0.1 eV were 0.4 off and the worst 1.4; formation energies were 0.5 eV off for Schottky and Frenkel pairs, nearly all in halides, and a like calculation of neutral oxygen vacancies was 0.8 eV off."}}, "run_times": {"this_property": ["Our DFT code, r²SCAN single point (24 atoms, 24 k-points): 21 s on 4 vCPUs (Intel Xeon).", "Our DFT code, HSE06 single point (24 atoms, 16 k-points): 82 s on 16 vCPUs (Intel Xeon).", "Our DFT code, r²SCAN single point with band energies (24 atoms, 54 k-points, bands at 4 k-points): 32 s on 4 vCPUs (Intel Xeon).", "Our DFT code, r²SCAN DFPT Γ-point phonons, permittivity and Born charges with their ground state (24 atoms, 24 k-points, further k-points of its own for the field's response): 59 s on 16 vCPUs (AMD EPYC).", "pydefect, finite-size charge corrections, 17 runs: 2 s each on 4 vCPUs, summing to 34 s.", "Its runs, timed or not, include those on the perfect crystal, and any on an element, but not those behind its hull of competing phases."]}}